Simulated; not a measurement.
{"formula": "TlAs4O6Br", "space_group": "P6/mmm", "property": "refractive index and optical absorption", "method": {"name": "r²SCAN+rVV10 by independent particles, moved to HSE06's gap, without excitons, local fields, phonons or spin–orbit coupling", "program": "dft", "known_error": "In our tests on 54 crystals with direct gaps over 1.2 eV, it missed the refractive index measured below the gap by 3% on average, while Abbe numbers were about a quarter too high, and absorption near the edge was often only half the measured."}, "notes": ["Local fields would lower the index and the absorption most for light polarised perpendicular to its layers. In our tests on four layered semiconductors, that index less the one within the layers was 0.2 to 0.6 too high, so a large birefringence may be half the real one, and a small one many times too small or of the wrong sign.", "In our tests on five halides of Tl or Pb, HSE06's gap with the coupling was 0.4 to 1.0 eV narrower than the measured one.", "The remaining notes are on the crystal's structure and ground state.", "The gap in r²SCAN+rVV10 is typically 20 to 30% too narrow, by our tests."], "caution": "Some of these results are doubtful; see the notes after them.", "values": {"refractive_index_at_long_wavelengths": 2.03, "electronic_permittivity": 4.12, "refractive_index_at_589_nm": 2.09, "refractive_index_at_589_nm_by_polarisation": {"across c": 2.13, "along c": 1.99}, "birefringence_at_long_wavelengths": 0.128, "birefringence_at_589_nm": 0.143, "abbe_number": 25, "onset_of_direct_absorption_at_1_per_μm_eV": 4.71, "onset_above_band_gap_eV": 0.37, "onset_of_direct_absorption_at_10_per_μm_eV": 4.75, "direct_absorption_at_589_nm_per_μm": 0, "efficiency_of_an_ideal_solar_cell_0.5_μm_thick_by_direct_absorption_percent": 0.0}, "structure": {"cell": {"a": 5.266, "c": 8.946}, "sites": [["Tl", "1a", 0, 0, 0], ["As", "4h", "1/3", "2/3", 0.2944], ["O", "6i", 0.5, 0, 0.1857], ["Br", "1b", 0, 0, 0.5]], "relaxed_in": "r²SCAN+rVV10", "starting_structure": "a calculated one, made by putting other elements into a structure from the Materials Project or the Crystallography Open Database and relaxing it with the learned potential PET-OMat"}, "ground_state": {"method": "r²SCAN+rVV10", "program": "dft", "energy_above_hull_meV_per_atom": 0, "magnetic_order": "none"}, "notes_on_the_results": {"notes": ["Every transition is moved up by 0.73 eV, which makes the least direct gap 4.69 eV, as in HSE06. The band gap in HSE06 is 4.35 eV, and without phonons nothing is absorbed between the two.", "The transition across r²SCAN+rVV10's least direct gap, at Γ, is allowed: its Kane energy 2|p|²/m is 1.14 eV, as a mean over polarisations (0.00 across c and 3.4 along c). That is summed over the 3 transitions within about 0.03 eV of the lowest.", "The polarisations' onsets lie close together: their spread, from where one reaches 1 per μm to where all do, is 0.03 eV.", "Up to 12 eV, the mean ε₂, smoothed by 0.1 eV, has 5 peaks, of which the lowest in energy and the most prominent are 3.5 at 4.9 eV, 5.3 at 6.0 eV, 6.6 at 6.7 eV and 7.2 at 7.5 eV.", "Spin–orbit coupling, which is left out, narrows the least direct gap by 0.05 eV, and may move the onsets by as much.", "The onsets share the error of HSE06's gap. In our tests on crystals other than halides to which it gave 4 to 6 eV, HSE06 missed 14 measured band gaps by 0.4 eV on average, nearly always too narrow, and 28 edges of absorption by as much, either way."]}, "run_times": {"this_property": ["HSE06 single point with band energies (12 atoms, 48 k-points, bands at 6 k-points): 15 s on 16 vCPUs (AMD EPYC).", "r²SCAN+rVV10 single point with independent-particle optics (12 atoms, 108 k-points, 102 bands, k·p interpolation between the k-points): 48 s on 4 vCPUs (Intel Xeon).", "r²SCAN+rVV10 single point with independent-particle optics (12 atoms, 108 k-points, 1 k-point for the optics, 24 empty bands): 28 s on 4 vCPUs (Intel Xeon).", "Together these used 9.1 vCPU-minutes."]}}